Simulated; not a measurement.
{"formula": "CaCu2SnS4", "space_group": "I-42m", "property": "large polarons", "method": {"name": "r²SCAN, by Fröhlich's model and Feynman's solution of it, from the band masses, the Born charges and the vibrations at Γ", "program": "dft", "known_error": "In our tests on six simple semiconductors and halides, the electrons' coupling lay within 20% of the value that follows from measurements in five (listed by Devreese, arXiv:cond-mat/0004497) and was half of it in CuCl (whose measured phonon we took from memory), and holes, edges of d or f bands and compounds of Pb, Bi or Po weren't tested."}, "notes": ["Spin–orbit coupling is left out. Where an edge is made of the levels of Sn, other than s levels, it can change that carrier's mass severalfold, and the other values change with the mass.", "Masses are in electron masses, at the polar phonons' energy from each band edge, and α is the Fröhlich coupling. The model leaves out short-range forces, which can trap a carrier whatever its α.", "Here k is in the reciprocal vectors of the cell that is given.", "The remaining notes are on the crystal's structure and ground state.", "r²SCAN puts Cu's and Ag's filled d levels too high, so such a compound's gap is typically 0.6 to 1.1 eV too narrow, and can close."], "caution": "Some of these results are doubtful; see the notes after them.", "values": {"electron_frohlich_coupling": 0.388, "electron_polaron_binding_meV": 14, "electron_polaron_mass_m_e": 0.26, "hole_frohlich_coupling": null, "hole_polaron_binding_meV": null, "hole_polaron_mass_m_e": null, "mean_longitudinal_polar_phonon_meV": 35}, "structure": {"cell": {"a": 5.885, "c": 10.251}, "sites": [["Ca", "2a", 0, 0, 0], ["Cu", "4d", 0, 0.5, 0.25], ["Sn", "2b", 0, 0, 0.5], ["S", "8i", 0.2279, 0.2279, 0.3539]], "relaxed_in": "r²SCAN", "starting_structure": "a calculated one from the Alexandria database"}, "ground_state": {"method": "r²SCAN", "program": "dft", "energy_above_hull_meV_per_atom": 93, "magnetic_order": "none"}, "notes_on_the_results": {"notes": ["ε∞ is 7.09 and ε₀ is 9.82, and 1/ε∞ − 1/ε₀, as a mean over directions, is 0.0393. The longitudinal polar modes that screen most lie between 29 and 45 meV.", "Electrons, at Γ: the conductivity mass is 0.24, and α uses ⟨√m⟩² = 0.25. Summed over the polar modes, α is 0.39, and with a mean phonon of 35 meV the length √(ħ/2mω) is 20.9 Å. The polaron is bound by 13.8 meV, and its mass is 0.26.", "Holes, at Γ: the conductivity mass is 0.78, and α uses ⟨√m⟩² = 0.98. Summed over the polar modes, α is 0.79, and with a mean phonon of 35 meV the length √(ħ/2mω) is 10.5 Å. The polaron is bound by 28.0 meV, and its mass is 0.94. With the band's anisotropy, the coupling is taken to add to the polaron's mass as α = 1.05 would in a round band. By direction and band, the masses run from about 0.28 to 2.2 or more, so one mass stands for them only roughly. None of these numbers for the holes counts as a value, since in r²SCAN another valley at a point near k = (0.5, 0.5, 0), or a flat stretch of the band, lies within 0.05 eV of their edge, and the model leaves that out.", "With so narrow a calculated gap, ε∞ and a light band's mass can be far off, and the polarons' values with them."]}, "run_times": {"this_property": ["r²SCAN DFPT Γ-point phonons, permittivity and Born charges with their ground state (8 atoms, 147 k-points, 7×7×7 k-mesh for the density and further k-points of its own for the field's response): 79 s on 16 vCPUs (Intel Xeon).", "r²SCAN single point with band energies, 4 runs (8 atoms, 147 k-points): from 13 s (bands at 14 k-points) to 35 s (bands at 49 k-points) on 4 vCPUs (Intel Xeon), summing to 87 s.", "Together these used 27 vCPU-minutes."]}}